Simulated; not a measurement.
{"formula": "La2Rh4Sb3Te", "space_group": "P-4m2", "property": "electric field gradients and quadrupole couplings", "method": {"name": "r²SCAN", "program": "dft", "known_error": "In our tests on 74 crystals, none a known magnet or with a U, 83 quadrupole couplings lay typically 10% from the measured ones, but small ones can be far off, and in four salts with nearly degenerate d orbitals Fe's Mössbauer splittings were mostly 1.6 to 3 times too large."}, "notes": ["The gradients are for atoms at rest. Vzz is the tensor's principal value of largest size. A coupling is the size of eQVzz/h, for the isotope's tabulated quadrupole moment Q (Stone, IAEA, INDC(NDS)-0833, 2021). A site's number counts its element's sites in the structure's order.", "Spin–orbit coupling is left out, which can move the gradients at and beside Sb and Te. In our tests it moved some heavy elements' by next to nothing, and Bi's in Bi₂Se₃ by over half.", "The gradients are those of the magnetic state, whose order, uneven filling of the orbitals or slight distortion can give a site a gradient or an asymmetry that the structure's symmetry forbids. Where it makes a site's atoms differ, the largest is given. An NQR line leaves out the hyperfine field of that order, which would split it.", "The remaining notes are on the crystal's structure and ground state.", "The magnetic orders were compared without spin–orbit coupling, which is strong on Rh, and can change which is lowest."], "caution": "Some of these results are doubtful; see the notes after them.", "structure": {"cell": {"a": 4.606, "c": 10.361}, "sites": [["La", "2g", 0, 0.5, 0.2444], ["Rh", "1a", 0, 0, 0], ["Rh", "1b", 0.5, 0.5, 0], ["Rh", "2g", 0, 0.5, 0.6188], ["Sb", "1c", 0.5, 0.5, 0.5], ["Sb", "2g", 0, 0.5, 0.8693], ["Te", "1d", 0, 0, 0.5]], "relaxed_in": "r²SCAN", "starting_structure": "a calculated one from the Alexandria database"}, "values": {"sites": {"La": {"Vzz_1e21_V_per_m2": -2.13, "asymmetry": 0.35, "isotope": "139La", "quadrupole_coupling_size_MHz": 10.6, "highest_NQR_line_MHz": 2.25}, "Rh1": {"Vzz_1e21_V_per_m2": -6.51, "asymmetry": 0.0}, "Rh2": {"Vzz_1e21_V_per_m2": -7.59, "asymmetry": 0.0}, "Rh3": {"Vzz_1e21_V_per_m2": 3.51, "asymmetry": 0.54}, "Sb1": {"Vzz_1e21_V_per_m2": -15.9, "asymmetry": 0.0, "Vzz_axis": "along c", "isotope": "121Sb", "quadrupole_coupling_size_MHz": 209, "highest_NQR_line_MHz": 62.8}, "Sb2": {"Vzz_1e21_V_per_m2": -2.2, "asymmetry": 0.78, "Vzz_axis": "along c (towards a neighbouring Rh)", "isotope": "121Sb", "quadrupole_coupling_size_MHz": 28.9, "highest_NQR_line_MHz": 7.93}, "Te": {"Vzz_1e21_V_per_m2": -12.8, "asymmetry": 0.0}}}, "ground_state": {"method": "r²SCAN", "program": "dft", "energy_above_hull_meV_per_atom": 83, "magnetic_order": "antiferromagnetic", "kind_of_order_is_decided_in_this_method": false}, "notes_on_the_results": {"notes": ["At Sb2, a coarser mesh of k-points changes the gradient by 5%.", "By Löwdin's projections, Sb1's p orbital along the axis of Vzz holds 1.25 electrons, and the two across it 1.06 each on average; Sb2's p orbital along the axis of Vzz holds 1.15 electrons, and the two across it 1.16 each on average. These counts move charge from anions to cations, so they compare only between sites with like neighbours, and to about 0.03 electron. In our tests an imbalance of under 0.2 electron followed the gradient poorly.", "At La, Rh1, Rh2, Rh3 and Te, a coarser mesh of k-points may change the gradient by up to a quarter, or by 0.04 × 10²¹ V/m² where it is small.", "The remaining notes are on the crystal's structure and ground state.", "The magnetic order is undecided, since the lowest states are too close to rank with confidence. DFT often gives a metal weak moments that the real one lacks, so this one's may not be real."]}, "run_times": {"this_property": ["r²SCAN single point with electric field gradients, 2 runs (20 atoms, spin-polarised): 37 s (256 k-points) and 84 s (484 k-points) on 16 vCPUs (AMD EPYC).", "r²SCAN single point (20 atoms, 256 k-points, spin-polarised): 53 s on 16 vCPUs (AMD EPYC).", "Together these used 46 vCPU-minutes."]}}